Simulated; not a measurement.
{"step": "Zr(CH3O)(MeCp)2(CH3)* → Zr(cyclo[C(CH2)CHCHCHCH])(CH3O)(MeCp)(CH3)* + H*", "abbreviations": {"MeCp": "methylcyclopentadienyl, C6H7"}, "face": "ZrSi₂(021)", "about": "Part of a network of reactions for the thermal atomic layer deposition of ZrSi2 on itself. The slab was cut from the crystal at rev-vdW-DF2's lattice (a = 3.698, b = 14.789, c = 3.674 Å), and is 8.9 Å thick, with its lowest 56% of atoms held and Si outermost. In rev-vdW-DF2 it had the lowest surface energy, by only 2.8%, of 36 endings of 9 low-index faces that aren't polar, each in its smallest cell, at chemical potentials midway between those of the film's equilibria with its two neighbouring solids. In rev-vdW-DF2's tests of this slab with Cl, CO and an adatom, a finer k-mesh than the energies' moved an energy of adsorption by up to 0.02 eV (1.3%), a wider cell (where the site was the same) by 0.03 eV (2.3%), and more held layers by 0.10 eV (7.1%), where the percentages are of those energies' mean size. By rev-vdW-DF2's static energies this ending would take up more Si even at the film's Si-poor limit, so a lone fragment here binds to a face that would probably be partly covered.", "method": "Plane-wave PAW DFT in our DFT code. rev-vdW-DF2 made the structures and vibrations, from starts that learned potentials proposed, and r²SCAN+rVV10, optB88-vdW and RPBE are single points on those structures. optB88-vdW is close kin to rev-vdW-DF2, so their agreement shows little, and RPBE has no dispersion, so it binds large fragments too weakly. A star marks what is adsorbed. Each fragment is alone in its cell on a clean face, where a film that grows is crowded and rough. Energies are electronic, with no zero-point energy unless they say so. The slab is Zr30Si60, with its lowest 50 atoms held, in a cell of 1.53 nm² by 30 Å, with a dipole correction. Its k-mesh is 2×2 shifted for structures and 2×2 shifted for energies, which are extrapolated from a Gaussian smearing of 0.2 eV. Each energy had a search for lower electronic states. rev-vdW-DF2's also tested for a magnet, and the other methods have spin only where it found one. Wavenumbers are with the slab held still, so by the reduced mass the stretch of a bond to one of its atoms is too low, by up to about half where that atom is much the lighter. Reactants and products are each at their lowest found, and apart, from runs that aren't among those timed here. For a metal complex that any cycle doses, a whole silane, H2, O2, O3 and N2O, that is only among the forms in which it lands from the gas. Free molecules and solids were relaxed in rev-vdW-DF2 too, in cells and meshes of their own, and each method has one cutoff for them and the slab. Atoms count as bonded within 1.22 times the sum of their covalent radii plus 0.1 Å, and hollows of different stacking aren't told apart.", "search": "The learned potential PET-MAD began 18 scans and 40 guesses with the bonds half made, and refined the lowest, which it also tried at 24 other places. Another learned potential climbed from 32 copies of the lowest tops. DFT tried 3 of the lowest paths, and a lower one may exist. Moves between sites and conformers are taken to be faster than the step. One calculator jumped between all these structures, which is the likely cause of any warning on its trajectory's energy.", "known_errors": ["Against 15 barriers of small molecules on Ru, Rh, Ir and NiAl, derived from measurements (three are those of functionals that match molecular beams, one of them RPBE), the mean absolute error was 0.41 eV (46% of the mean size) in rev-vdW-DF2, 0.50 (55%) in r²SCAN+rVV10, 0.35 (39%) in optB88-vdW and 0.16 (18%) in RPBE. On average rev-vdW-DF2 put the 7 from the gas 0.56 eV (77%) too low, the 5 splittings on the surface 0.29 eV (31%) too low and the 3 recombinations 0.28 eV (22%) too high. In rev-vdW-DF2, 29 differences between them of over 0.2 eV (0.87 on average) were 58% off, and 86% had the right sign. So rev-vdW-DF2 missed our pass mark (0.2 eV and 25%, with differences under 50% off and 85% right in sign). RPBE met it. Trends between faces are barely tested. No measured case had a halogen, a precursor or a large ligand, or was on Mo or a silicide.", "In all 26 whole reactions that were checked against tabulated enthalpies (of metal halides, carbonyls and RuO₄), all four methods put the way from the gaseous precursor to the film too far uphill, by a mean 1.6 to 1.9 eV a molecule (47% to 57% of the mean size). Their spread doesn't show this error, and how it's shared among the steps is unknown.", "A random 162 steps were searched again on PET-MAD alone, about three times as hard and from another seed. In rev-vdW-DF2 its top was over 0.1 eV lower (about 14% of a typical barrier) in 24, and that much higher in 11. Only 10 of the lower ones were converged saddles that lead to the products, and those were at most 0.5 eV lower.", "As a test of the program alone, VASP made r²SCAN+rVV10 single points on the same structures for 1099 steps of smaller fragments without spin. Its barriers differed from our DFT code's by a mean 0.004 eV (0.6% of their mean size), and by at most 0.03."], "outcome": "The top is a saddle that was converged on DFT's forces, with a negative curvature along its mode. DFT relaxations from its two sides gave the structures before and after it. Those could stop at 0.05 eV/Å, so either may be a shelf and no true minimum.", "top_above_the_reactants_eV": {"rev-vdW-DF2": 1.41, "r²SCAN+rVV10": 1.49, "optB88-vdW": 1.46, "RPBE": 1.73, "range": "0.32 eV, 21% of their mean size (0.08 eV without RPBE)"}, "top_above_the_free_molecule_eV": {"rev-vdW-DF2": -0.01, "r²SCAN+rVV10": -0.14, "optB88-vdW": -0.05, "RPBE": 1.78, "range": "1.92 eV, 388% of their mean size (0.13 eV without RPBE)", "signs": "differ, but only by RPBE's"}, "reaction_energy_eV": {"rev-vdW-DF2": -0.06, "r²SCAN+rVV10": -0.04, "optB88-vdW": -0.09, "RPBE": -0.15, "range": "0.11 eV, of values near zero (0.05 eV without RPBE)", "signs": "agree"}, "rates": {"about": "By transition-state theory, at kT/h over the highest in free energy of the top and the two sides, with no tunnelling, diffusion or count of equivalent paths. Where two fragments meet, a constant is per site, and is to be multiplied by both coverages. The adsorbate's atoms vibrate harmonically on a rigid slab, with imaginary modes and those under 50 cm⁻¹ raised to that, which understates the entropy of what is loosely bound.", "°C": [200, 300, 400], "forward": {"rev-vdW-DF2_zero_point_change_to_the_top_eV": -0.19, "rev-vdW-DF2_prefactor_over_the_top_at_300_°C_per_s": "2.1e+12", "log10_rate_constant_per_s": {"rev-vdW-DF2": [-0.7, 1.7, 3.3], "r²SCAN+rVV10": [-1.5, 0.9, 2.7], "optB88-vdW": [-1.2, 1.2, 2.9], "RPBE": [-4.1, -1.2, 0.9], "range": [3.4, 2.9, 2.4], "range_without_RPBE": [0.8, 0.8, 0.6]}}, "backward": {"rev-vdW-DF2_zero_point_change_to_the_top_eV": -0.04, "rev-vdW-DF2_prefactor_over_the_top_at_300_°C_per_s": "2.4e+12", "log10_rate_constant_per_s": {"rev-vdW-DF2": [-2.8, -0.1, 1.7], "r²SCAN+rVV10": [-3.5, -0.7, 1.2], "optB88-vdW": [-3.7, -0.9, 1.1], "RPBE": [-7.2, -3.8, -1.3], "range": [4.4, 3.7, 3.0], "range_without_RPBE": [0.9, 0.8, 0.6]}}, "from_the_gas": {"about": "Of an ideal gas that is trapped at every collision, and then either leaves or takes this step, on 15 sites a nm².", "collisions_per_site_and_s_at_10_Pa": [4700.0, 4300.0, 3900.0], "log10_chance_per_collision": {"rev-vdW-DF2": [-5.8, -6.0, -6.0], "r²SCAN+rVV10": [-4.5, -4.9, -5.1], "optB88-vdW": [-5.5, -5.7, -5.8], "RPBE": [-25.0, -21.8, -19.5], "range": [20.5, 16.9, 14.4], "range_without_RPBE": [1.3, 1.1, 0.9]}}}, "in_rev-vdW-DF2": {"apart": {"Zr(CH3O)(MeCp)2(CH3)*": "C to 1 Si and 1 Zr; H to 1 Zr", "Zr(cyclo[C(CH2)CHCHCHCH])(CH3O)(MeCp)(CH3)*": "C to 1 Si and 1 Zr; H to 1 Zr", "H*": "H to 1 Si and 1 Zr"}, "along_the_path": {"before": {"eV_against_the_top_on_the_structures_mesh": -1.33, "parting_C19–H22_Å": 1.1, "bonded": "C to 1 Si"}, "top": {"eV_against_the_top_on_the_structures_mesh": 0.0, "parting_C19–H22_Å": 1.69, "bonded": "C to 1 Si and 1 Zr; C to 1 Zr; H to 1 Si and 1 Zr"}, "after": {"eV_against_the_top_on_the_structures_mesh": -0.16, "parting_C19–H22_Å": 2.21, "bonded": "C to 1 Si and 1 Zr; C to 1 Zr; H to 1 Si and 1 Zr"}}, "at_the_top": {"bonds_to_the_slab_Å": {"C2–Si(s)": [1.99], "C2–Zr(s)": [2.84], "C19–Zr(s)": [2.72], "H22–Si(s)": [1.72], "H22–Zr(s)": [2.1]}, "own_bonds_Å": {"Zr1–C2": 2.56, "Zr1–C10": 2.59, "C6–C10": 1.5, "Zr1–C11": 2.5, "C10–C11": 1.43, "Zr1–C13": 2.52, "C11–C13": 1.43, "Zr1–C15": 2.55, "C13–C15": 1.41, "Zr1–C17": 2.58, "C10–C17": 1.41, "C15–C17": 1.43, "Zr1–C23": 2.65, "C19–C23": 1.49, "Zr1–C24": 2.52, "C23–C24": 1.43, "Zr1–C26": 2.44, "C24–C26": 1.42, "Zr1–C28": 2.5, "C26–C28": 1.43, "Zr1–C30": 2.59, "C23–C30": 1.44, "C28–C30": 1.41, "Zr1–O36": 1.93, "C32–O36": 1.41}, "bader_charge_e": -0.74, "bader_charges_e": {"Zr1": 2.1, "C2": -0.78, "C6": 0.04, "C10": -0.08, "C11": -0.18, "C13": -0.14, "C15": -0.17, "C17": -0.16, "C19": -0.26, "C23": -0.09, "C24": -0.14, "C26": -0.19, "C28": -0.16, "C30": -0.17, "C32": 0.53, "O36": -1.15}, "work_function_eV": {"clean": 4.93, "with_it": 3.32}, "d_band_centre_of_the_bonded_atoms_when_clean_eV": 1.31, "largest_move_of_a_slab_atom_Å": 0.25, "wavenumbers_cm-1": "721i 30 37 48 57 65 77 84 91 108 121 129 142 154 161 170 190 212 219 228 241 265 276 313 328 332 338 352 414 483 494 593 600 609 613 627 628 681 781 784 794 795 807 833 837 839 842 861 863 888 899 917 927 967 997 1014 1020 1028 1036 1041 1043 1055 1064 1069 1106 1127 1128 1215 1221 1224 1231 1254 1315 1323 1344 1367 1371 1381 1383 1391 1394 1405 1415 1426 1427 1434 1445 1452 1489 2733 2888 2895 2924 2940 2947 2962 2978 2984 2991 3026 3070 3095 3113 3117 3121 3133 3144 3150", "structure_Å": "Zr1 0.00 0.00 3.47; C2 -0.78 -0.34 1.05; H3 0.19 -0.85 1.12; H4 -1.55 -0.72 1.76; H5 -0.73 0.77 1.11; C6 -1.06 3.42 3.94; H7 -0.94 3.59 2.86; H8 -1.84 4.11 4.30; H9 -0.12 3.68 4.44; C10 -1.46 2.00 4.23; C11 -1.07 1.23 5.36; H12 -0.43 1.57 6.17; C13 -1.73 -0.04 5.29; H14 -1.68 -0.83 6.03; C15 -2.47 -0.07 4.09; H16 -3.09 -0.90 3.73; C17 -2.29 1.19 3.43; H18 -2.74 1.48 2.48; C19 2.89 -1.78 1.82; H20 3.63 -0.97 1.94; H21 3.43 -2.74 1.83; H22 1.93 -2.45 0.61; C23 1.92 -1.74 2.94; C24 2.15 -1.10 4.19; H25 3.00 -0.46 4.41; C26 1.10 -1.44 5.09; H27 1.04 -1.13 6.14; C28 0.21 -2.31 4.41; H29 -0.69 -2.77 4.82; C30 0.69 -2.47 3.09; H31 0.22 -3.09 2.32; C32 2.30 2.34 3.26; H33 2.25 3.12 2.48; H34 3.25 1.78 3.14; H35 2.30 2.82 4.25; O36 1.20 1.47 3.14; Zr(s) 0.25 1.09 -1.17; Si(s) -1.58 -1.01 -0.64; Zr(s) 2.97 -1.41 -0.88; Si(s) 1.12 -3.46 -0.52"}}, "notes": ["Zr(CH3O)(MeCp)2(CH3)* is taken as it lands from the gas, with no full bond from its Zr to the slab. A form with one may be much lower, and may be the one in which it lands on another face.", "Whatever has over nine atoms other than H is in a wider cell than the rest. Each energy is taken against its own cell's clean slab."], "run_times": ["a search for a fragment's poses with the learned potential PET-MAD (126 atoms): 1,315 s on 16 vCPUs (Intel Xeon).", "a search for a step's saddles with the learned potential PET-MAD (126 atoms): 2,826 s on 16 vCPUs (Intel Xeon).", "rev-vdW-DF2 search for a saddle and its ends in our DFT code, with the learned potential PET-MAD choosing the steps, 2 runs (126 atoms): 1,194 to 1,380 s each on 16 vCPUs (AMD EPYC, Intel Xeon).", "rev-vdW-DF2 relaxation of a slab in our DFT code (90 atoms): 52 s on 16 vCPUs (AMD EPYC).", "rev-vdW-DF2 single point on a slab in our DFT code, with a search for lower electronic states, 3 runs (90 to 126 atoms): 37 to 521 s each on 16 vCPUs (AMD EPYC, Intel Xeon).", "r²SCAN+rVV10 single point on a slab in our DFT code, with a search for lower electronic states, 2 runs (90 to 126 atoms): 193 to 199 s each on 16 vCPUs (Intel Xeon).", "optB88-vdW single point on a slab in our DFT code, with a search for lower electronic states, 2 runs (90 to 126 atoms): 37 to 49 s each on 16 vCPUs (AMD EPYC).", "RPBE single point on a slab in our DFT code, with a search for lower electronic states, 2 runs (90 to 126 atoms): 56 to 57 s each on 16 vCPUs (Intel Xeon).", "searches for saddles and their ends with a learned potential, and not DFT (126 atoms): 27 s on one shared H100.", "rev-vdW-DF2 force constants of an adsorbate by finite differences in our DFT code, 6 runs (126 atoms): 711 to 1,910 s each on 16 vCPUs (AMD EPYC, Intel Xeon)."]}